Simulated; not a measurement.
{"formula": "IrBr3", "space_group": "P-31m", "property": "relaxed structure and formation energy", "method": {"name": "r²SCAN+rVV10", "program": "dft", "known_error": "On layered crystals in our tests, it missed measured formation enthalpies by 0.08 eV per atom and volumes by 1.9% on average. Its competing phases and elements may have used any of our builds. Put on one zero, their energies agreed within 0.13 meV per atom in nine of ten, but about one magnetic run in fifty ended in another state."}, "notes": ["A learned potential took the relaxation's first steps, and DFT finished it. No distortion of lower symmetry was looked for, except any that an order of spins or orbitals brings, so the crystal may be unstable against one.", "The values with spin–orbit coupling rest on a further run, with no atom moved. All the others leave it out.", "The hull is built from a list of measured and predicted phases of these elements, in the same method. Most of those were relaxed by a learned potential and then loosely by DFT, which in a few left the potential's cell as it was.", "In our tests the cohesive energies of 22 transition metals missed by 0.4 eV per atom on average, and a compound carries its elements' errors in proportion.", "The formation energy is relative to fcc Ir and solid Br₂.", "In our tests on compounds of Rh, Ir, Pd, Pt or Au with oxygen or a halogen, the gap in r²SCAN+rVV10 was typically 30 to 50% narrower than HSE06's, which may itself be too wide."], "caution": "Some of these results are doubtful; see the notes after them.", "values": {"formation_energy_eV_per_atom": -0.378, "energy_above_hull_meV_per_atom": 10, "cohesive_energy_eV_per_atom": 3.39, "band_gap_eV": 1.76, "gap_is_direct": false, "least_direct_gap_eV": 1.9, "density_g_per_cm3": 6.73, "volume_Å3_per_atom": 26.64, "magnetic_order": "none", "formation_energy_with_spin_orbit_eV_per_atom": -0.376, "band_gap_with_spin_orbit_eV": 1.71, "least_direct_gap_with_spin_orbit_eV": 1.79, "dimensions_of_bonding": 2, "is_polar": false, "nearest_neighbours_Å": {"Ir–Br": 2.49}, "neighbours": {"Ir": "6 Br at 2.49 Å [IrBr₆ octahedron, angles 85 to 92°]", "Br": "2 Ir at 2.49 Å (95° apart)"}, "shortest_distances_of_other_pairs_Å": {"Ir–Ir": 3.66}, "lowest_mixture_of_other_formulas": [{"formula": "IrBr4", "space_group": "Pbam", "share_of_atoms": 0.938, "formation_energy_eV_per_atom": -0.264, "structure_is_from": "OQMD"}, {"formula": "Ir", "share_of_atoms": 0.062}], "energy_above_that_mixture_meV_per_atom": -130}, "measured": ["Measured on IrBr3 (C2/m): cohesive energy 3.06 eV per atom (heats of formation).", "Measured on IrBr3 (monoclinic, C2/m): density 6.82 g/cm³ (298 K).", "Measured on IrBr3 (C2/m): formation enthalpy -33.1 kcal/mol (298 K).", "Measured on IrBr3 (C2/m): formation enthalpy -177.8 kJ/mol (298.15 K).", "Measured on IrBr3 (C2/m): volume 25.96 Å³/atom (diffraction)."], "structure": {"cell": {"a": 6.344, "c": 6.114}, "sites": [["Ir", "2c", "1/3", "2/3", 0], ["Br", "6k", 0.3483, 0, 0.2271]], "relaxed_in": "r²SCAN+rVV10", "before_relaxation": {"source": "a calculated one from the Open Quantum Materials Database", "space_group": "P-31m", "cell": {"a": 6.398, "c": 6.386}, "sites": [["Ir", "2c", "1/3", "2/3", 0], ["Br", "6k", 0.3504, 0, 0.2184]]}}, "notes_on_the_results": {"notes": ["Through its 6 Br, Ir shares edges with 3 Ir.", "The strongest bonds, judged by their lengths, form layers, and the shortest contact between those is Br–Br at 3.85 Å.", "The crystal lies 10 meV per atom above another structure of this formula, one built by analogy in space group Fddd. That structure has a formation energy of −0.388 eV per atom and 26.2 Å³ per atom, and is listed with 16 atoms in its primitive cell. On its own mesh of k-points, that structure's gap is 1.9 eV in r²SCAN+rVV10.", "Another structure of this formula, one from the Materials Project in space group C2/m, lies 8 meV per atom below the crystal.", "No moments survive from a start with parallel spins.", "The band gap is indirect, from M to a point near k = (0.67, −0.33, 0.33). The least direct gap lies at L. Here k is in the reciprocal axes of the conventional cell."]}, "run_times": {"relaxation_and_ground_state": ["The learned potential PET-MAD, first guess at the structure, which DFT may not use (8 atoms): 14 s on 4 vCPUs (AMD EPYC).", "r²SCAN+rVV10 single point, 2 runs (8 atoms): 4 s (36 k-points) and 8 s (4×4×4 k-mesh, spin-polarised) on 4 vCPUs (Intel Xeon).", "r²SCAN+rVV10 relaxation, 2 runs (8 atoms, 4×4×4 k-mesh): 7 s (2 steps) and 11 s (7 steps) on 4 vCPUs (Intel Xeon).", "r²SCAN+rVV10 relaxation (8 atoms, 6×6×6 k-mesh, 2 steps): 9 s on 16 vCPUs (Intel Xeon).", "r²SCAN+rVV10 single point with band energies, 2 runs (8 atoms, 4×4×4 k-mesh): 11 s (bands at 60 k-points) and 12 s (bands at 63 k-points) on 4 vCPUs (Intel Xeon).", "r²SCAN+rVV10+SOC single point with band energies (8 atoms, 36 k-points, bands at 8 k-points): 4 s on 16 vCPUs (Intel Xeon).", "Together these used 7.9 vCPU-minutes."]}}